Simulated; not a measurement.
{"formula": "ScNiRuIn", "space_group": "F-43m", "property": "plasma frequency and Fermi velocity", "method": {"name": "r²SCAN", "program": "The DFT code and BoltzTraP2 26.3.1", "known_error": "In our tests on 28 metals, its plasma frequencies missed the measured ones by 13% in the median and were mostly too high, most of all in the magnets Fe and FeSn, at 1.7 and 2.6 times the measured."}, "notes": ["BoltzTraP2 interpolated the bands from 120 irreducible k-points. The sums over the Fermi surface are at 300 K, without spin–orbit coupling. The plasma frequency is Drude's, unscreened. All electrons are taken to have one mean free path λ, which isn't calculated. Correlations that make electrons heavier are left out."], "values": {"plasma_frequency_eV": 3.06, "rms_fermi_velocity_1e5_m_per_s": 4.26, "resistivity_times_mean_free_path_1e-16_ohm_m2": 25.2}, "structure": {"cell": {"a": 6.316}, "sites": [["Sc", "4a", 0, 0, 0], ["Ni", "4c", 0.25, 0.25, 0.25], ["Ru", "4d", 0.75, 0.75, 0.75], ["In", "4b", 0.5, 0.5, 0.5]], "relaxed_in": "r²SCAN", "starting_structure": "a calculated one from the Open Quantum Materials Database"}, "ground_state": {"method": "r²SCAN", "program": "dft", "energy_above_hull_meV_per_atom": 15, "magnetic_order": "none"}, "notes_on_the_results": {"notes": ["On their own k-mesh, these sums have 0.31 states per eV and atom at the Fermi level."]}, "run_times": {"this_property": ["r²SCAN single point with band energies, 3 runs (4 atoms, 9×9×9 k-mesh): from 6 s (bands at 56 k-points) to 20 s (bands at 320 k-points) on 4 vCPUs, summing to 33 s.", "BoltzTraP2, band interpolation and Boltzmann transport, 2 runs (4 atoms, 5 bands): 6 s (120 irreducible k-points) and 8 s (56 irreducible k-points) on 4 vCPUs (AMD EPYC).", "Together these used 3.1 vCPU-minutes."]}}